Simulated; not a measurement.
{"formula": "Ba2Zn3Al4Ge", "space_group": "P-4m2", "property": "orbital make-up of the electronic states", "method": {"name": "r²SCAN, with Löwdin's projections of the states", "program": "our DFT code", "known_error": "In our tests on 61 crystals, our DFT code and VASP agreed within 0.05 eV on a centre and 1 point on a share nine times in ten, but another choice of orbitals often changes a share by 10 to 60% of itself, and typically moves a centre by 0.1 eV, or by 0.3 for an early metal's d and 0.7 for a metal's p."}, "notes": ["Our DFT code projects the states on free atoms' orbitals, made orthogonal by Löwdin's method, and our own script averages over energy, so counts and shares are approximate.", "A shell's centre is the mean energy of the middle 80% of its filled states, over all its element's atoms, and its marks are the means around their 10% and 90% points. Its count includes its share of the bonds, so a formally empty shell has one too.", "In our tests against measurement (in arXiv:1505.05245 and arXiv:2007.11150), r²SCAN put the d states of Zn and Cd 1.6 to 3.2 eV too high.", "Energies are from the Fermi level, and states are counted down to −17 eV. A shell may have gaps between its marks, so its centre is a mean and needn't be a level. Weight in a distant band can pull a mark far out, and the centre too.", "Densities of states are of both spins, and are converged to about 5%, except beside narrow peaks and in dips. Those at the Fermi level are averaged over about 0.1 eV, so beside a steep edge they take in its tail.", "The rest of the states lies in shells that aren't named, such as most elements' outer s, or in no orbital, as between the atoms. Most metals' empty p shells aren't projected on, so their neighbours' counts and shares take in part of that weight.", "The empty d shell of Ba is projected on for the shares, and not for the counts.", "The d shell of Ba is wide enough to take in part of the neighbours' states, so its weight at the Fermi level can be too high.", "These states are calculated without spin–orbit coupling, which would split Ba 5p."], "values": {"filled_shells": {"Ba 5p": {"electrons_per_atom": 5.9, "centre_eV": -13.33, "lower_mark_eV": -13.5, "upper_mark_eV": -12.2}, "Zn 3d": {"electrons_per_atom": 10.0, "centre_eV": -7.36, "lower_mark_eV": -7.6, "upper_mark_eV": -7.2}, "Al 3p": {"electrons_per_atom": 2.8, "centre_eV": -2.53, "lower_mark_eV": -7.8, "upper_mark_eV": -0.5}, "Ge 4s": {"electrons_per_atom": 1.4, "centre_eV": -8.59, "lower_mark_eV": -10.1, "upper_mark_eV": -3.5}, "Ge 4p": {"electrons_per_atom": 3.2, "centre_eV": -3.18, "lower_mark_eV": -6.6, "upper_mark_eV": -0.8}}, "states_at_the_fermi_level_per_eV_per_atom": 0.32, "mean_states_per_eV_per_atom_in_ranges_from_the_fermi_level": {"−1.5 to 0 eV": 0.48, "−0.3 to 0 eV": 0.39, "0 to 0.3 eV": 0.31, "0 to 1.5 eV": 0.27}, "shares_at_the_fermi_level_percent": {"Al 3p": 47, "Ba 5d": 27, "Ge 4p": 5, "Ge 4s": 1, "Zn 3d": 1, "the rest": 19}, "states_at_the_fermi_level_per_eV_per_atom_of_its_element": {"Ba 5d": 0.42, "Zn 3d": 0.01, "Al 3p": 0.37, "Ge 4s": 0.037, "Ge 4p": 0.16}}, "structure": {"cell": {"a": 4.488, "c": 11.119}, "sites": [["Ba", "2g", 0, 0.5, 0.2448], ["Zn", "1a", 0, 0, 0], ["Zn", "2g", 0, 0.5, 0.6314], ["Al", "1c", 0.5, 0.5, 0.5], ["Al", "1d", 0, 0, 0.5], ["Al", "2g", 0, 0.5, 0.8729], ["Ge", "1b", 0.5, 0.5, 0]], "relaxed_in": "r²SCAN", "starting_structure": "a calculated one from the Alexandria database"}, "ground_state": {"method": "r²SCAN", "program": "our DFT code", "energy_above_hull_meV_per_atom": 49, "magnetic_order": "none"}, "notes_on_the_results": {"notes": ["Within 1.5 eV of the Fermi level the density of states, per eV and atom and averaged over about 0.1 eV, is highest (0.67) at −0.70 eV. It stays above half of that from −2.93 to −0.08 eV, which reaches beyond those 1.5 eV. Within 1.5 eV of the Fermi level it is lowest (0.20) at +0.65 eV."]}, "run_times": {"this_property": ["Our DFT code, r²SCAN single point with density of states, 2 runs (10 atoms, 256 k-points, 1,350-point k-mesh for the density of states): 26 to 36 s each on 16 vCPUs (AMD EPYC).", "Of these, the runs added for the analysis of the shells (methods run: r²SCAN) used 6.9 vCPU-minutes.", "Of these, the runs added for the analysis of the Fermi level (methods run: r²SCAN) used 9.6 vCPU-minutes.", "A calculation may also rest on runs that weren't added for it."]}}